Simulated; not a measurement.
{"formula": "MgSb2O4", "space_group": "P4_2/mbc", "property": "point defect", "of": {"defect": "interstitial H"}, "method": {"name": "HSE06 supercell at one k-point, with the atoms held where r²SCAN left them after a search in PBEsol, and corrected for its size", "program": "VASP 6.6.1, with our DFT code for the band gap and the permittivities, and pydefect 0.10.1 for the correction", "known_error": "Hydrogen's levels were 0.09 eV from measured ones on average in eight semiconductors, though in wide gaps it came out deep where a shallow state is also seen."}, "notes": ["Charges from +1 to −1 were calculated, in a supercell of 56 atoms whose images lie 10.4 Å apart. There, at one mean-value k-point, away from Γ, VASP relaxed 13 defect structures with PBEsol, and then, with r²SCAN, the best at each charge that the defect held. A relaxation stops, often at its first step in the second functional, once it is predicted to gain under 4 meV more in the first or 8 meV in the second, and that gain is counted. One that runs out of steps may have up to 50 meV left. The size correction (after Kumagai and Oba) uses a static permittivity of 8.3 to 10.5 by axis.", "Only its likeliest places were calculated, so a lower one may have been missed. Only the nearest neighbours are listed, so longer bonds may be left out.", "The remaining notes are on the crystal's structure and ground state.", "The gap in r²SCAN is typically 20 to 30% too narrow, by our tests."], "caution": "Some of these results are doubtful; see the notes after them.", "values": {"host_band_gap_eV": 3.42, "stable_charges": [1, -1], "transition_levels": [{"charges": "+1/-1", "above_valence_band_eV": 2.83, "below_conduction_band_eV": 0.59}]}, "structure": {"cell": {"a": 8.506, "c": 5.957}, "sites": [["Mg", "4d", 0, 0.5, 0.25], ["Sb", "8h", 0.1651, 0.1751, 0], ["O", "8g", 0.1773, 0.6773, 0.25], ["O", "8h", 0.1341, 0.4002, 0]], "relaxed_in": "r²SCAN", "starting_structure": "a calculated one from the Materials Project"}, "ground_state": {"method": "r²SCAN", "program": "our DFT code", "energy_above_hull_meV_per_atom": 0, "magnetic_order": "none"}, "notes_on_the_results": {"notes": ["VASP then ran HSE06 on four of the defect's structures and on the perfect cell, with the atoms held. Those are the states that were stable in r²SCAN or might become so, and the hybrid hasn't tested any other charge. The valence-band top is the perfect cell's highest level, moved by r²SCAN's step from its k-point to the true top, and the gap of 3.4 eV is HSE06's by our DFT code. These values leave out spin–orbit coupling, which narrows the ground state's gap by 0.02 eV.", "As the Fermi level rises through the gap, the defect's charge goes from +1 to −1. (+1/−1) lies 2.83 eV above the valence-band top and 0.59 eV below the conduction-band bottom. It takes more than one electron at once (negative U), and there the charge 0 lies 0.24 eV higher.", "Counting from the valence-band top, the study from r²SCAN's energies, in the same gap, has (+1/−1) at 2.69 eV.", "At a charge of +1, it has 1 O at 0.98 Å. At a charge of −1, it has 2 Sb at 2.08 to 2.34 Å.", "HSE06 often makes so wide a gap too narrow, by a few tenths of an eV or, in the widest, by over 2 eV, so levels may lie further from one edge or both than is given, and one just inside the true gap may be missed."]}, "run_times": {"this_property": ["Our DFT code, r²SCAN single point (28 atoms, 24 k-points): 15 s on 4 vCPUs (Intel Xeon Platinum 8175M).", "Our DFT code, HSE06 single point (28 atoms, 36 k-points): 1.9 min on 16 vCPUs (AMD EPYC).", "Our DFT code, r²SCAN single point with band energies (28 atoms, 54 k-points, bands at 4 k-points): 14 s on 4 vCPUs (Intel Xeon 6975P-C).", "Our DFT code, r²SCAN DFPT Γ-point phonons, permittivity and Born charges with their ground state (28 atoms, 54 k-points, further k-points of its own for the field's response): 5.7 min on 4 vCPUs (AMD EPYC 9R45).", "pydefect, finite-size charge corrections, 19 runs: 2 to 3 s each on 4 vCPUs, summing to 40 s.", "Its runs, timed or not, include those on the perfect crystal, and the semilocal search for the defect's structures."]}}